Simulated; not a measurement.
{"formula": "Rb3Ta2AsS11", "space_group": "Cc", "property": "relaxed structure and ground state", "method": {"name": "r²SCANh", "program": "dft", "in_general": "The crystal is relaxed with density functional theory in a plane-wave PAW code, using r²SCANh, a hybrid of r²SCAN with a tenth of exact exchange, with spin. DFT starts from a learned potential's guess (PET-MAD or PET-OMat) where that lies near the starting structure, and from the starting structure too where the guess goes far. A few collinear magnetic orders are tried wherever a moment survives, and the relaxation keeps the starting symmetry unless such an order lowers it. All this is at 0 K, for perfectly ordered crystals, without zero-point energy, spin–orbit coupling, a Hubbard U or long-range dispersion forces. Here r²SCAN relaxes each crystal first and searches its magnetic orders. r²SCANh then relaxes it again on a coarser k-mesh, and its energy is corrected to the usual mesh by the change that r²SCAN shows between the two. That leaves an error of about 2 meV per atom in an insulator, and up to 20 in a metal. Where both functionals give a crystal no moments and a gap of over 0.15 eV, and r²SCAN shows that the coarser mesh displaces its structure, that is corrected in the same way."}, "values": {"volume_Å3_per_atom": 27.12, "density_g_per_cm3": 3.77, "formation_energy_eV_per_atom": -1.014, "band_gap_eV": 2.79, "least_direct_gap_eV": 2.86, "magnetic_order": "none"}, "structure": {"cell": {"a": 14.598, "b": 13.123, "c": 9.736, "beta": 98.69}, "sites": [["Rb", "4a", 0, 0.0656, 0], ["Rb", "4a", 0.1204, 0.4154, 0.7588], ["Rb", "4a", 0.2504, 0.0737, 0.6645], ["Ta", "4a", 0.1998, 0.2301, 0.2776], ["Ta", "4a", 0.3877, 0.293, 0.0951], ["As", "4a", 0.4659, 0.1576, 0.8357], ["S", "4a", 0.0316, 0.1653, 0.6827], ["S", "4a", 0.099, 0.3002, 0.0762], ["S", "4a", 0.1172, 0.3414, 0.426], ["S", "4a", 0.1353, 0.0848, 0.3296], ["S", "4a", 0.2055, 0.208, 0.027], ["S", "4a", 0.3005, 0.4506, 0.0372], ["S", "4a", 0.3046, 0.403, 0.2393], ["S", "4a", 0.3282, 0.2536, 0.4705], ["S", "4a", 0.3653, 0.1725, 0.305], ["S", "4a", 0.4033, 0.312, 0.8456], ["S", "4a", 0.4063, 0.1082, 0.0277]], "relaxed_in": "r²SCANh", "starting_structure": "a measured one from the Crystallography Open Database", "before_relaxation": {"space_group": "Cc", "cell": {"a": 14.44, "b": 12.801, "c": 9.569, "beta": 99.29}, "sites": [["Rb", "4a", 0, 0.0663, 0], ["Rb", "4a", 0.1193, 0.4194, 0.7569], ["Rb", "4a", 0.2507, 0.0773, 0.6703], ["Ta", "4a", 0.2014, 0.2295, 0.277], ["Ta", "4a", 0.3872, 0.2915, 0.0916], ["As", "4a", 0.4683, 0.1561, 0.8298], ["S", "4a", 0.0332, 0.1669, 0.6801], ["S", "4a", 0.0978, 0.3037, 0.073], ["S", "4a", 0.1197, 0.3425, 0.4296], ["S", "4a", 0.1335, 0.0831, 0.33], ["S", "4a", 0.2045, 0.2077, 0.0213], ["S", "4a", 0.3, 0.4543, 0.0349], ["S", "4a", 0.306, 0.4042, 0.241], ["S", "4a", 0.3334, 0.2501, 0.4741], ["S", "4a", 0.3675, 0.1667, 0.303], ["S", "4a", 0.4019, 0.3134, 0.838], ["S", "4a", 0.4046, 0.1026, 0.0206]]}}, "measured": ["Measured at 100 K: a = 14.440 Å, b = 12.801 Å, c = 9.569 Å and β = 99.29° (Bera et al., Journal of the American Chemical Society, 2008; COD 4101694). The relaxed volume is 5.6% larger. In the measured cell, the relaxed fractional coordinates put every atom within 0.10 Å of its measured place."], "notes_on_the_results": {"notes": ["Relaxed Rb₃Ta₂AsS₁₁: space group Cc, 34 atoms in the primitive cell, 27.12 Å³ per atom, 3.77 g/cm³", "Neighbours: Rb1 has 10 S at 3.35 to 3.83 Å [2 more S at 4.16 to 4.26 Å]. Rb2 has 11 S at 3.38 to 4.13 Å and 1 As at 4.03 Å [1 more S at 4.31 Å]. Rb3 has 10 S at 3.25 to 4.09 Å and 1 As at 3.51 Å [1 more S at 4.30 Å]. Ta1 has 7 S at 2.22 to 2.79 Å [distorted TaS₇ pentagonal bipyramid]. Ta2 has 7 S at 2.21 to 2.87 Å [distorted TaS₇ pentagonal bipyramid]. As has 3 S (1 at 2.23, 1 at 2.25 and 1 at 2.27 Å) and 2 Rb at 3.51 and 4.03 Å. S1 and S4 have 1 Ta at 2.21 to 2.22 Å and 4 Rb at 3.25 to 3.56 Å. S2 and S6 have 1 S at 2.06 to 2.08 Å, 1 Ta at 2.45 Å (S–S–Ta 65 to 66°) and 3 Rb (2 at 3.35 to 3.51 and 1 at 4.05 to 4.13 Å). S3 has 1 As at 2.25 Å, 1 Ta at 2.49 Å (As–S–Ta 108°) and 2 Rb at 3.38 and 3.59 Å. S5 has 1 S at 2.08 Å, 2 Ta at 2.47 and 2.87 Å and 4 Rb at 3.51 to 4.09 Å. S7 has 1 S at 2.06 Å, 2 Ta at 2.46 and 2.79 Å and 2 Rb at 3.54 and 3.62 Å. S8 has 1 S at 2.07 Å, 1 Ta at 2.46 Å (S–S–Ta 66°) and 2 Rb at 3.33 and 3.43 Å. S9 has 1 S at 2.07 Å, 2 Ta at 2.51 and 2.64 Å and 2 Rb at 3.80 and 3.99 Å. S10 has 1 As at 2.23 Å, 1 Ta at 2.49 Å (As–S–Ta 93°) and 1 Rb at 3.83 Å. S11 has 1 As at 2.27 Å, 1 Ta at 2.54 Å (As–S–Ta 91°) and 3 Rb (1 at 3.58, 1 at 3.68 and 1 at 3.93 Å). The shortest Ta–Ta distance is 3.58 Å.", "Formation energy: −1.014 eV per atom, from bcc Rb (space group Im-3m), bcc Ta (space group Im-3m), grey As (space group R-3m) and orthorhombic S₈ (space group Fddd).", "Magnetism: no moments.", "r²SCAN had relaxed the crystal to 27.15 Å³ per atom.", "Band gap (r²SCANh): 2.79 eV, indirect, from Γ to a point near k = (0.87, 0, −0.57). The least direct gap is 2.86 eV, at a point near k = (0.75, 0, 0.4). On this structure r²SCAN's gap is 2.18 eV, and its least direct gap is 2.25 eV. Here k is in the reciprocal axes of the conventional cell."]}, "run_times": {"this_calculation": ["The learned potential PET-MAD, first guess at the structure, which DFT may not use (34 atoms): 19 s on 4 vCPUs (AMD EPYC).", "r²SCAN single point, 3 runs (34 atoms): from 16 s (12 k-points, spin-polarised) to 21 s (48 k-points) on 16 vCPUs (AMD EPYC), summing to 57 s.", "r²SCAN single point (34 atoms, 9 k-points): 24 s on 4 vCPUs (AMD EPYC).", "r²SCAN relaxation (34 atoms, 12 k-points, 8 steps): 27 s on 16 vCPUs (AMD EPYC).", "r²SCANh relaxation (34 atoms, 9 k-points, 7 steps): 1.7 min on 32 vCPUs (Intel Xeon).", "r²SCAN single point with band energies, 3 runs (34 atoms, 12 k-points): from 31 s (bands at 45 k-points) to 51 s (bands at 48 k-points) on 16 vCPUs (AMD EPYC), summing to 2.0 min.", "r²SCANh single point with band energies (34 atoms, 8 k-points, bands at 2 k-points): 61 s on 32 vCPUs (AMD EPYC).", "Together these used 2.4 vCPU-hours."]}}